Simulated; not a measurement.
{"formula": "Li2IrIn", "space_group": "F-43m", "property": "electron–phonon coupling and superconductivity", "method": {"name": "Harmonic phonons and their coupling to the electrons by linear response in PBEsol, with spin–orbit coupling, and then the isotropic Eliashberg equations, with an assumed μ* of 0.13, the conventional value (arXiv:cond-mat/9604124), which we take at the phonons' root mean square energy", "program": "dft", "known_error": "In our tests on 11 heavy superconductors it gave 0.4 to 3.4 times the measured transition temperatures, and typically 0.8 times."}, "notes": ["The mesh of phonons stands for a supercell 13 Å wide. The electrons' smearing of 0.4 eV, with which the phonons were calculated, can hide a weak charge-density wave. For the sums over the Fermi surface, the phonons and their coupling were interpolated onto a much denser mesh.", "A transition temperature of zero means that none was found down to 0.1 K.", "It's in PBEsol since we don't run r²SCAN's linear response with spin–orbit coupling."], "caution": "Some of these results are doubtful; see the notes after them.", "structure": {"cell": {"a": 6.262}, "sites": [["Li", "4a", 0, 0, 0], ["Li", "4c", 0.25, 0.25, 0.25], ["Ir", "4b", 0.5, 0.5, 0.5], ["In", "4d", 0.75, 0.75, 0.75]], "relaxed_in": "r²SCAN", "starting_structure": "a calculated one from the Materials Project"}, "values": {"electron_phonon_coupling_lambda": 0.27, "lambda_by_the_element_that_moves": {"Li": 0.06, "Ir": 0.12, "In": 0.09}, "three_lowest_branches_share_of_lambda_percent": 62, "most_strongly_coupled_share_of_the_zone_that_gives_half_of_lambda_percent": 43, "superconducting_temperature_K": 0.0, "superconducting_temperature_at_other_mu_star_K": {"0.10": 0, "0.16": 0}, "superconducting_temperature_anisotropic_K": 0.0, "sommerfeld_coefficient_with_phonon_enhancement_mJ_per_K2_per_mol_of_formula_units": 4.0, "states_of_both_spins_at_fermi_level_per_eV_per_atom": 0.33, "plasma_energy_eV": 5.7, "root_mean_square_fermi_speed_1e6_m_per_s": 0.75, "coupling_weighted_logarithmic_mean_phonon_energy_meV": 11, "coupling_weighted_root_mean_square_phonon_energy_meV": 22, "lambda_times_mean_square_phonon_energy_meV2": 130, "phonon_energy_below_which_half_of_lambda_lies_meV": 8.2, "highest_phonon_energy_meV": 51}, "ground_state": {"method": "r²SCAN", "program": "dft", "energy_above_hull_meV_per_atom": 35, "magnetic_order": "none"}, "notes_on_the_results": {"notes": ["The values aren't for the structure given, but for the one to which it relaxes again in PBEsol without spin–orbit coupling, where its volume is 1.5% smaller.", "With an eighth of the points on the mesh for the Fermi surface, λ comes out within 1%. The full mesh's density of states is within 3% of the converged one. The phonons' own mesh wasn't refined. The phonons were calculated directly at none of the wavevectors that would double the primitive cell, so an instability there could be missed."]}, "run_times": {"this_property": ["PBEsol single point (4 atoms, 5×5×5 k-mesh): 4 s on 4 vCPUs (Intel Xeon).", "PBEsol relaxation, 2 runs (4 atoms): 6 s (9×9×9 k-mesh, 5 steps) and 10 s (15×15×15 k-mesh, 4 steps) on 4 vCPUs (Intel Xeon).", "PBEsol+SOC DFPT electron–phonon coupling with its ground state, Boltzmann resistivity and Eliashberg equations (4 atoms, 9×9×9 k-mesh, 3×3×3 q-mesh, 22×22×22 fine k- and q-mesh): 14 min on 60 vCPUs (Intel Xeon).", "Together these used 14 vCPU-hours."]}}